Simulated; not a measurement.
{"material": "amorphous SiO₂/largely crystalline HfO₂ with an oxide layer of 75% Rb and 25% Ge", "family": "dipole layers between amorphous silica and largely crystalline hafnia", "design": {"dopant": "Rb", "codopant": "Ge", "share": 25}, "added_cations_1e14_per_cm2": {"Ge": 1.81, "Rb": 5.44}, "method": "Learned potentials made this structure. NEP89 quenched the two films, and PET-MAD relaxed them, and then, with every mass set to 25 u, melted the middle of the stack at 5000 K, held it at 3200 K for 4.5 ps, cooled it to 1400 K in 9 ps and then to 100 K, and relaxed it. r²SCAN at 500 eV (PAW, Γ point, dipole correction) then relaxed it for up to 12 steps, towards 0.12 eV/Å. Atoms tagged 0 stayed where the potentials put them, and those tagged 2 moved as one body. The undoped stacks' and crystalline oxides' values were calculated beforehand in the DFT code, with the same PAW files. A threshold shift is the vacuum step of a blank, which is the same stack with a layer of HfO₂, less this stack's.", "check_against_measurements": "This method missed its check: for six elements, differences between mean shifts were 0.32 V off, where 0.25 was allowed and predicting no change gives 0.44. That supports a large change's direction, and not its size. The other quantities are unchecked. No measured shift was compared for Ge. No measured shift was compared for Rb.", "limits": "There is no silicon channel, gate metal or fixed charge, and the layer was put at the interface by hand. The potentials have no explicit long-range electrostatics. PET-MAD's energies favour large dipoles more than r²SCAN's do, so it probably exaggerates differences between layers. The slab's free faces can set its gap. The melt's height is fixed by an assumed volume for each oxide, which the added thickness mostly repeats.", "note": "This is one small glass. Its step scatters from glass to glass by 0.6 to 1.2 V, depending on the layer, so only the mean of many is a prediction. A state's shares are as the DFT code divides it among the atoms, and another division would give other shares.", "zero_of_the_shifts": "The blank only adds HfO₂ to HfO₂, which should shift nothing, yet its vacuum step lies 0.26 ± 0.05 V from that of the stack with no layer, for an unknown cause. So the zero of these shifts is unsure by about that much, and those from the blank were mostly more negative than the measured ones.", "threshold_shift_of_all_cells_V": {"mean": -1.638, "standard_error": 0.102, "cells": 123, "mean_from_the_stack_with_no_layer": -1.373}, "r2SCAN": {"vacuum_step_hafnia_less_silica_eV": 1.463, "slab_gap_eV": 2.866, "highest_filled_state_shares": {"O": 0.95, "Si": 0.0, "Hf": 0.05, "Ge": 0.0, "Rb": 0.0}, "lowest_empty_state_shares": {"O": 0.67, "Si": 0.29, "Hf": 0.0, "Ge": 0.0, "Rb": 0.03}, "threshold_shift_V": -2.197, "largest_force_left_eV_per_angstrom": 2.148, "dopants": {"Ge": {"effective_coordination_number": 3.93, "oxygen_bond_angstrom": 1.789, "share_of_its_oxygens_on_Si": 0.25, "share_of_its_oxygens_on_Hf": 0.62}, "Rb": {"effective_coordination_number": 5.97, "oxygen_bond_angstrom": 2.903, "share_of_its_oxygens_on_Si": 0.57, "share_of_its_oxygens_on_Hf": 0.4}}, "Si_O_Si_bridges": 48, "oxygens_on_one_Si": 2, "O_O_bonds": 0}, "structure_from_the_learned_potentials": {"cell_angstrom": [10.5, 10.5, 29.0], "elements": "O O Si O O O O O O O Si O O O Si Si O O Si Si O O Si Si O O Si O Si Si O Si Si Si Si Si O Si Si O Si O Si O O O O O Si O O O O O O Si O O O O O O O Si O O Si O O O O O O Hf Hf Hf O O O Hf O O O O O Hf O O O Hf Hf Hf O O O Hf O O O O O Hf O O O O O O O Hf O O O O Hf O Hf O O Hf Hf O O O Hf O O O O O Hf O Hf Hf Hf Hf O Hf O O O Hf O Hf Ge Ge Rb O Rb O O O Rb O Rb O Rb O Rb", "tags": "101000101101001011110110100000111000111111111010111100001000001000010111221122212111221111121222212112122121221211111212211122222221111211122221111111111111111", "positions_angstrom": [[8.412, 8.871, 9.839], [10.096, 2.97, 5.94], [0.99, 10.056, 11.206], [10.276, 7.886, 8.063], [8.275, 9.634, 7.42], [0.673, 5.413, 7.182], [8.442, 4.911, 10.224], [6.567, 9.819, 5.275], [1.076, 6.253, 9.644], [0.902, 1.016, 11.816], [7.968, 6.648, 6.289], [5.962, 5.943, 12.704], [10.433, 0.871, 7.484], [6.603, 4.826, 8.281], [6.255, 7.207, 11.766], [10.237, 1.318, 5.93], [4.451, 3.736, 13.058], [10.13, 3.775, 13.703], [7.948, 1.679, 11.819], [2.393, 5.538, 10.303], [8.426, 7.992, 5.433], [3.383, 2.544, 10.99], [6.054, 4.066, 12.586], [3.906, 7.888, 7.839], [3.413, 6.736, 10.58], [9.047, 0.356, 5.305], [1.273, 0.52, 8.315], [5.052, 3.951, 6.459], [8.095, 9.594, 5.807], [8.754, 8.41, 8.372], [6.02, 4.228, 10.887], [3.665, 8.309, 10.799], [3.066, 2.819, 9.44], [2.573, 0.771, 5.776], [4.541, 2.48, 6.91], [5.128, 10.182, 5.94], [2.399, 9.149, 11.427], [0.203, 2.583, 12.514], [8.527, 9.184, 11.425], [7.662, 8.021, 12.175], [6.855, 5.161, 9.869], [5.04, 8.36, 11.69], [3.031, 3.466, 12.306], [2.837, 4.412, 9.229], [2.31, 4.856, 11.761], [2.347, 10.496, 7.211], [7.033, 4.077, 13.956], [4.578, 6.407, 7.69], [9.289, 3.533, 9.948], [0.006, 3.427, 11.036], [6.496, 6.706, 10.224], [8.33, 2.245, 10.292], [7.896, 7.128, 7.858], [5.435, 1.147, 6.622], [3.135, 2.264, 6.114], [9.962, 4.317, 6.902], [7.715, 0.06, 11.651], [4.354, 2.448, 8.517], [2.32, 7.533, 7.6], [6.473, 6.124, 5.932], [8.878, 5.3, 6.179], [1.109, 0.936, 5.095], [4.028, 8.745, 9.248], [0.96, 6.769, 8.075], [9.624, 3.639, 8.349], [4.681, 8.892, 6.825], [5.628, 5.337, 7.082], [1.838, 1.926, 8.914], [3.78, 10.468, 5.016], [9.25, 1.759, 12.756], [1.804, 2.826, 13.145], [0.928, 10.057, 9.551], [5.814, 5.637, 21.973], [7.069, 2.135, 23.555], [8.64, 3.859, 18.336], [6.078, 2.116, 19.813], [8.538, 5.639, 22.16], [5.815, 2.136, 21.973], [5.777, 0.386, 23.93], [3.449, 7.317, 18.561], [5.776, 7.392, 23.929], [1.921, 0.374, 19.963], [2.107, 9.133, 18.12], [7.454, 5.744, 18.194], [0.522, 3.888, 23.921], [9.654, 7.387, 22.448], [9.912, 7.37, 20.314], [7.208, 7.375, 20.148], [9.924, 2.017, 18.304], [3.434, 0.458, 18.548], [8.614, 0.344, 18.761], [7.072, 9.134, 23.555], [7.199, 0.359, 20.182], [3.29, 2.138, 22.169], [5.818, 9.132, 21.971], [9.652, 3.887, 22.447], [0.523, 0.387, 23.922], [3.46, 7.619, 16.495], [8.539, 9.136, 22.161], [4.692, 3.882, 20.342], [4.687, 7.329, 20.288], [4.402, 7.39, 22.459], [7.434, 9.117, 18.279], [8.219, 7.385, 23.978], [2.964, 3.887, 23.981], [2.205, 5.52, 18.269], [5.776, 3.89, 23.93], [1.944, 3.882, 20.208], [8.217, 3.887, 23.973], [1.814, 9.136, 23.555], [9.904, 3.873, 20.173], [0.522, 7.387, 23.922], [3.411, 0.183, 16.479], [8.893, 6.081, 14.77], [6.093, 5.623, 19.806], [4.688, 2.206, 18.317], [0.778, 2.149, 19.809], [0.565, 5.631, 21.965], [1.258, 9.088, 15.217], [1.816, 5.635, 23.553], [7.071, 5.637, 23.554], [9.938, 5.696, 18.287], [4.676, 0.448, 20.285], [7.195, 3.866, 19.866], [9.653, 0.388, 22.449], [3.287, 9.14, 22.169], [2.963, 0.388, 23.984], [3.288, 5.639, 22.167], [0.562, 2.135, 21.967], [8.219, 0.386, 23.976], [4.403, 0.388, 22.46], [9.913, 0.377, 20.331], [8.631, 7.387, 18.728], [0.815, 9.129, 19.802], [6.029, 9.122, 19.86], [4.404, 3.89, 22.458], [4.698, 5.573, 18.328], [3.375, 3.886, 18.793], [9.896, 9.129, 18.368], [0.564, 9.132, 21.967], [8.535, 2.136, 22.161], [1.816, 2.137, 23.553], [2.962, 7.387, 23.982], [0.781, 5.606, 19.809], [8.691, 4.396, 14.665], [2.558, 9.136, 16.28], [6.038, 0.381, 9.438], [4.61, 9.143, 18.479], [0.914, 6.237, 15.828], [6.588, 2.348, 12.325], [7.424, 1.962, 18.213], [2.19, 2.255, 18.259], [10.231, 6.354, 12.406], [1.924, 7.389, 19.968], [0.733, 1.457, 15.73], [8.64, 3.653, 16.277], [5.864, 1.955, 15.667], [10.141, 9.192, 11.717], [6.159, 6.617, 15.649]]}, "structure_after_r2SCAN": {"cell_angstrom": [10.5, 10.5, 29.0], "elements": "O O Si O O O O O O O Si O O O Si Si O O Si Si O O Si Si O O Si O Si Si O Si Si Si Si Si O Si Si O Si O Si O O O O O Si O O O O O O Si O O O O O O O Si O O Si O O O O O O Hf Hf Hf O O O Hf O O O O O Hf O O O Hf Hf Hf O O O Hf O O O O O Hf O O O O O O O Hf O O O O Hf O Hf O O Hf Hf O O O Hf O O O O O Hf O Hf Hf Hf Hf O Hf O O O Hf O Hf Ge Ge Rb O Rb O O O Rb O Rb O Rb O Rb", "tags": "101000101101001011110110100000111000111111111010111100001000001000010111221122212111221111121222212112122121221211111212211122222221111211122221111111111111111", "positions_angstrom": [[8.412, 8.867, 9.836], [10.096, 2.97, 5.94], [1.008, 10.022, 11.168], [10.276, 7.886, 8.063], [8.275, 9.634, 7.42], [0.673, 5.413, 7.182], [8.495, 4.908, 10.222], [6.567, 9.819, 5.275], [1.074, 6.262, 9.648], [1.021, 0.965, 11.81], [7.968, 6.648, 6.289], [5.923, 5.938, 12.604], [10.433, 0.871, 7.484], [6.603, 4.826, 8.281], [6.26, 7.202, 11.704], [10.237, 1.318, 5.93], [4.538, 3.717, 13.001], [10.174, 3.891, 13.329], [8.02, 1.675, 11.796], [2.376, 5.524, 10.309], [8.426, 7.992, 5.433], [3.425, 2.54, 10.96], [6.134, 4.066, 12.552], [3.906, 7.888, 7.839], [3.436, 6.701, 10.53], [9.047, 0.356, 5.305], [1.273, 0.52, 8.315], [5.052, 3.951, 6.459], [8.095, 9.594, 5.807], [8.754, 8.41, 8.372], [6.088, 4.185, 10.85], [3.666, 8.266, 10.783], [3.063, 2.826, 9.43], [2.573, 0.771, 5.776], [4.541, 2.48, 6.91], [5.128, 10.182, 5.94], [2.411, 9.127, 11.371], [0.3, 2.583, 12.404], [8.536, 9.17, 11.412], [7.66, 8.013, 12.177], [6.908, 5.149, 9.859], [5.058, 8.36, 11.64], [3.11, 3.457, 12.292], [2.808, 4.406, 9.216], [2.356, 4.836, 11.76], [2.347, 10.496, 7.211], [7.29, 4.237, 13.732], [4.578, 6.407, 7.69], [9.324, 3.522, 9.938], [0.146, 3.315, 10.858], [6.538, 6.702, 10.176], [8.343, 2.245, 10.267], [7.896, 7.128, 7.858], [5.435, 1.147, 6.622], [3.135, 2.264, 6.114], [9.962, 4.317, 6.902], [7.746, 0.052, 11.663], [4.354, 2.448, 8.517], [2.32, 7.533, 7.6], [6.473, 6.124, 5.932], [8.878, 5.3, 6.179], [1.109, 0.936, 5.095], [4.032, 8.741, 9.24], [0.96, 6.769, 8.075], [9.624, 3.639, 8.349], [4.681, 8.892, 6.825], [5.628, 5.337, 7.082], [1.85, 1.913, 8.908], [3.78, 10.468, 5.016], [9.372, 1.718, 12.644], [1.89, 2.783, 13.11], [0.912, 10.039, 9.523], [6.427, 4.137, 21.058], [7.681, 0.635, 22.64], [9.209, 2.371, 17.588], [6.673, 0.624, 18.934], [9.15, 4.139, 21.245], [6.427, 0.636, 21.058], [6.389, -1.114, 23.014], [4.046, 5.81, 17.695], [6.388, 5.892, 23.014], [2.529, -1.11, 19.071], [2.663, 7.722, 17.199], [8.039, 4.156, 17.371], [1.135, 2.388, 23.006], [10.266, 5.888, 21.533], [10.516, 5.871, 19.323], [7.812, 5.92, 19.107], [10.524, 0.544, 17.388], [4.029, -1.025, 17.67], [9.206, -1.14, 17.851], [7.684, 7.634, 22.64], [7.811, -1.13, 19.276], [3.902, 0.638, 21.254], [6.43, 7.632, 21.056], [10.264, 2.387, 21.532], [1.135, -1.113, 23.007], [3.963, 6.161, 15.604], [9.151, 7.636, 21.246], [5.292, 2.384, 19.431], [5.293, 5.84, 19.387], [5.014, 5.89, 21.544], [8.002, 7.705, 17.306], [8.831, 5.886, 23.063], [3.576, 2.388, 23.066], [2.805, 4.034, 17.399], [6.388, 2.39, 23.015], [2.541, 2.379, 19.303], [8.829, 2.388, 23.058], [2.426, 7.636, 22.64], [10.508, 2.375, 19.296], [1.134, 5.887, 23.007], [4.047, -1.308, 15.549], [9.255, 5.542, 15.41], [6.692, 4.147, 18.923], [5.281, 0.719, 17.424], [1.388, 0.65, 18.906], [1.178, 4.132, 21.05], [1.84, 7.694, 14.288], [2.428, 4.135, 22.638], [7.683, 4.138, 22.639], [10.561, 4.136, 17.377], [5.282, -1.049, 19.359], [7.796, 2.354, 19.076], [10.265, -1.112, 21.534], [3.899, 7.64, 21.254], [3.575, -1.112, 23.069], [3.9, 4.139, 21.252], [1.174, 0.635, 21.052], [8.831, -1.114, 23.061], [5.016, -1.112, 21.545], [10.522, -1.117, 19.405], [9.238, 5.869, 17.626], [1.371, 7.64, 18.887], [6.654, 7.633, 18.946], [5.016, 2.39, 21.543], [5.286, 4.098, 17.441], [3.97, 2.4, 17.917], [10.48, 7.666, 17.417], [1.176, 7.633, 21.052], [9.148, 0.637, 21.246], [2.428, 0.637, 22.638], [3.574, 5.888, 23.067], [1.367, 4.134, 18.914], [8.876, 3.984, 14.621], [3.106, 7.693, 15.409], [5.809, 0.508, 9.769], [5.206, 7.63, 17.563], [1.755, 4.659, 15.049], [6.661, 2.323, 12.338], [8.024, 0.513, 17.328], [2.789, 0.76, 17.341], [10.382, 6.621, 12.935], [2.529, 5.93, 19.04], [1.428, 0.108, 14.945], [9.01, 2.372, 15.467], [6.507, 0.844, 15.0], [10.149, 9.196, 11.707], [6.631, 6.832, 15.188]]}, "run_times": ["melt and quench of 2 cells with the learned potential PET-MAD, 64 runs (159 atoms): 2,054 to 6,371 s each on 4 vCPUs (AMD EPYC, Intel Xeon).", "r²SCAN relaxation, 125 runs (159 atoms): 105 to 773 s each on 16 vCPUs (AMD EPYC, Intel Xeon).", "HSE06 single point, 4 runs (159 atoms): 440 to 1,208 s each on 16 vCPUs (AMD EPYC, Intel Xeon)."]}